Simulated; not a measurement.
{"formula": "Ca2Rh5B4", "space_group": "Fmmm", "property": "Bader charges", "method": {"name": "r²SCAN, with Bader's analysis of the density", "program": "our DFT code", "known_error": "In our tests on over 100 crystals, our DFT code's and VASP's mean charges of an element differed by 0.01 e in the median, and by about 0.3 e at most, in perchlorates, where our DFT code's match a calculation with all the electrons."}, "notes": ["Sites are numbered by element in the order of the structure's list, and are given only where an element's atoms differ by 0.05 e or more.", "A Bader charge is not an oxidation state: in a salt it's usually smaller, and in an alloy it also counts how the atoms share the space.", "Our own script averages the atoms' charges, and gives any maximum of the density on a bond between two like atoms of a non-metal or metalloid to those atoms.", "Electrons between the atoms, as in an electride, count as an atom's unless the density has a maximum there."], "structure": {"cell": {"a": 5.469, "b": 9.77, "c": 11.207}, "sites": [["Ca", "8i", 0, 0, 0.3574], ["Rh", "4a", 0, 0, 0], ["Rh", "8e", 0.25, 0.25, 0], ["Rh", "8f", 0.25, 0.25, 0.25], ["B", "16m", 0, 0.1613, 0.1304]], "relaxed_in": "r²SCAN", "starting_structure": "a measured one from the Crystallography Open Database"}, "values": {"mean_charges_e": {"Ca": 1.42, "Rh": -0.49, "B": -0.1}, "charges_of_unlike_sites_e": {"Rh1": -0.59, "Rh2": -0.37, "Rh3": -0.57}, "mean_basin_volumes_Å3": {"Ca": 12.8, "Rh": 17.5, "B": 9.1}}, "ground_state": {"method": "r²SCAN", "program": "our DFT code", "energy_above_hull_meV_per_atom": 4, "magnetic_order": "none"}, "run_times": {"this_property": ["Our DFT code, r²SCAN single point with Bader charges (11 atoms, 9×9×9 k-mesh): 9 s on 16 vCPUs (AMD EPYC)."]}}